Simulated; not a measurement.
{"formula": "Ag3O", "space_group": "P-31m", "property": "plasma frequency and Fermi velocity", "method": {"name": "r²SCAN", "program": "The DFT code and BoltzTraP2 26.3.1", "known_error": "In our tests on 28 metals, its plasma frequencies missed the measured ones by 13% in the median and were mostly too high, most of all in the magnets Fe and FeSn, at 1.7 and 2.6 times the measured."}, "notes": ["BoltzTraP2 interpolated the bands from 231 irreducible k-points. The sums over the Fermi surface are at 300 K, without spin–orbit coupling. The plasma frequency is Drude's, unscreened. All electrons are taken to have one mean free path λ, which isn't calculated. Correlations that make electrons heavier are left out.", "The remaining notes are on the crystal's structure and ground state.", "r²SCAN puts Cu's and Ag's filled d levels too high, so such a compound's gap is typically 0.6 to 1.1 eV too narrow, and can close."], "values": {"plasma_frequency_eV": 1.76, "rms_fermi_velocity_1e5_m_per_s": 3.52, "resistivity_times_mean_free_path_1e-16_ohm_m2": 63.1, "lowest_plasma_frequency_eV": 1.59, "highest_plasma_frequency_eV": 2.04, "resistivity_times_mean_free_path_along_best_axis_1e-16_ohm_m2": 52.0, "resistivity_times_mean_free_path_along_worst_axis_1e-16_ohm_m2": 70.5}, "structure": {"cell": {"a": 5.321, "c": 4.973}, "sites": [["Ag", "6k", 0.3113, 0, 0.2795], ["O", "2c", "1/3", "2/3", 0]], "relaxed_in": "r²SCAN", "starting_structure": "a measured one from the Crystallography Open Database"}, "ground_state": {"method": "r²SCAN", "program": "dft", "energy_above_hull_meV_per_atom": 0, "magnetic_order": "none"}, "notes_on_the_results": {"notes": ["The plasma frequency is 1.59 eV in the ab plane and 2.04 along c, with a root mean square of 1.76.", "The resistivity times λ is 70.5 × 10⁻¹⁶ Ω m² in the ab plane and 52.0 along c, with a harmonic mean of 63.1."]}, "run_times": {"this_property": ["r²SCAN single point with band energies (8 atoms, 8×8×8 k-mesh, bands at 95 k-points): 15 s on 4 vCPUs (AMD EPYC).", "r²SCAN single point with band energies, 2 runs (8 atoms, 8×8×8 k-mesh): 5 s (bands at 231 k-points) and 7 s (bands at 320 k-points) on 16 vCPUs (AMD EPYC).", "BoltzTraP2, band interpolation and Boltzmann transport, 2 runs (8 atoms, 3 bands): 4 s (95 irreducible k-points) and 4 s (231 irreducible k-points) on 4 vCPUs (AMD EPYC).", "Together these used 4.7 vCPU-minutes."]}}